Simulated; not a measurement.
{"formula": "Zn", "space_group": "C2/m", "property": "plasma frequency and Fermi velocity", "method": {"name": "r²SCAN", "program": "The DFT code and BoltzTraP2 26.3.1", "known_error": "In our tests on 28 metals, its plasma frequencies missed the measured ones by 13% in the median and were mostly too high, most of all in the magnets Fe and FeSn, at 1.7 and 2.6 times the measured."}, "notes": ["BoltzTraP2 interpolated the bands from 3886 irreducible k-points. The sums over the Fermi surface are at 300 K, without spin–orbit coupling. The plasma frequency is Drude's, unscreened. All electrons are taken to have one mean free path λ, which isn't calculated. Correlations that make electrons heavier are left out."], "structure": {"cell": {"a": 5.131, "b": 2.638, "c": 6.817, "beta": 110.23}, "sites": [["Zn", "2a", 0, 0, 0], ["Zn", "4i", 0.2388, 0, 0.6636]], "relaxed_in": "r²SCAN", "starting_structure": "a calculated one from the Alexandria database"}, "values": {"plasma_frequency_eV": 8.6, "rms_fermi_velocity_1e5_m_per_s": 14.7, "resistivity_times_mean_free_path_1e-16_ohm_m2": 10.3, "lowest_plasma_frequency_eV": 8.11, "highest_plasma_frequency_eV": 9.45, "resistivity_times_mean_free_path_along_best_axis_1e-16_ohm_m2": 8.95, "resistivity_times_mean_free_path_along_worst_axis_1e-16_ohm_m2": 11.3}, "measured": ["Measured on Zn (P63/mmc): plasma energy 10.01 eV.", "Measured on Zn (P63/mmc): plasma energy 10 eV."], "ground_state": {"method": "r²SCAN", "program": "dft", "energy_above_hull_meV_per_atom": 11, "magnetic_order": "none"}, "notes_on_the_results": {"notes": ["The plasma frequency is 9.45 eV at 20° from a, 8.17 along b and 8.11 at 20° from the normal to the ab plane, with a root mean square of 8.60. On their own k-mesh, these sums have 0.19 states per eV and atom at the Fermi level.", "The resistivity times λ is 8.95 × 10⁻¹⁶ Ω m² at 13° from [10−1], 10.8 at 4° from [101] and 11.3 along b, with a harmonic mean of 10.3.", "The remaining notes are on the crystal's structure and ground state.", "Another structure of this formula, a measured one (COD 9008522) in space group P6_3/mmc, lies 11 meV per atom below the crystal."]}, "run_times": {"this_property": ["r²SCAN single point with band energies, 7 runs (3 atoms, 1,152 k-points): from 9 s (bands at 320 k-points) to 16 s (bands at 1,296 k-points) on 4 vCPUs (AMD EPYC), summing to 89 s.", "BoltzTraP2, band interpolation and Boltzmann transport, 2 runs (3 atoms, 4 bands): 9 s (466 irreducible k-points) and 15 s (1,320 irreducible k-points) on 4 vCPUs (Intel Xeon).", "BoltzTraP2, band interpolation and Boltzmann transport (3 atoms, 4 bands, 3,886 irreducible k-points): 71 s on 32 vCPUs (AMD EPYC).", "Together these used 45 vCPU-minutes."]}}